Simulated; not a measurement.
{"formula": "Ti2AlN", "space_group": "P6_3/mmc", "property": "the elastic constants, and the bulk, shear and Young's moduli", "method": {"name": "small strains, starting from the crystal as relaxed in SCAN", "program": "VASP 6.6.1", "run_in": "SCAN", "as_run": ["VASP strained the relaxed crystal, in SCAN."], "in_general": "The cell is strained slightly along each independent direction, its atoms are relaxed, and the elastic constants are read from the stresses, in the ground state's own method and magnetic order. The moduli are Hill's means for a dense polycrystal at 0 K. They say how a perfect crystal gives at first, and nothing of when it yields or breaks. Our DFT code, VASP or ABINIT gives the forces and stresses, and our own scripts fit the constants to them. Outside our DFT code they also relax the atoms, and they correct VASP's stress for its cutoff."}, "notes": ["VASP strained the relaxed crystal, in SCAN."], "structure": {"cell": {"a": 2.974, "c": 13.574}, "sites": [["Ti", "4f", "1/3", "2/3", 0.5856], ["Al", "2c", "1/3", "2/3", 0.25], ["N", "2a", 0, 0, 0]], "relaxed_in": "SCAN", "starting_structure": "a calculated one from the Materials Project"}, "values": {"bulk_modulus_in_GPa": 168, "shear_modulus_in_GPa": 130, "Young's_modulus_in_GPa": 310}, "notes_on_the_results": {"notes": ["Elastic constants in GPa (atoms relaxed under strains of about 2%, x along a and y in the plane of a and b): C₁₁ = 343, C₁₂ = 72.8, C₁₃ = 94.5, C₃₃ = 305, C₄₄ = 138.", "A polycrystal, by Hill's mean: bulk modulus 168 GPa, shear modulus 130 GPa, Young's modulus 310 GPa, Poisson's ratio 0.19."]}, "run_times": {"this_calculation": ["The learned potential PET-OMat, finite-difference Hessian to precondition DFT's relaxation, 4 runs (8 atoms): 9 to 10 s each on 4 vCPUs (AMD EPYC), summing to 39 s.", "VASP, SCAN relaxation in a fixed cell for the elastic constants, 2 runs (8 atoms, 2,645 k-points, 3 steps): 7.3 to 12 min each on 16 vCPUs (AMD EPYC).", "VASP, SCAN relaxation in a fixed cell for the elastic constants, 2 runs (8 atoms, 2,645 k-points, 3 steps): 23 to 32 min each on 32 vCPUs.", "Together these used 34 vCPU-hours."]}}